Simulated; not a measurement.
{"formula": "BaSrGe4", "space_group": "Immm", "property": "relaxed structure and formation energy", "method": {"name": "r²SCAN", "program": "dft", "known_error": "On alloys and other crystals with few anions or none in our tests, it missed measured formation enthalpies by 0.05 eV per atom and volumes by 1.5% on average. Its competing phases and elements may have used any of our builds. Put on one zero, their energies agreed within 0.13 meV per atom in nine of ten, but about one magnetic run in fifty ended in another state."}, "notes": ["A learned potential took the relaxation's first steps, and DFT finished it. No distortion of lower symmetry was looked for, except any that an order of spins or orbitals brings, so the crystal may be unstable against one.", "The hull is built from a list of measured and predicted phases of these elements, in the same method. Most of those were relaxed by a learned potential and then loosely by DFT, which in a few left the potential's cell as it was.", "The states at the Fermi level are averaged over about 0.1 eV.", "The formation energy is relative to bcc Ba, fcc Sr (ferromagnetic in r²SCAN, unlike the real metal; the moments lower that metal by about 8 meV per Sr atom) and diamond Ge.", "Our list of phases has no other structure of this formula, so none was compared."], "values": {"formation_energy_eV_per_atom": -0.512, "energy_above_hull_meV_per_atom": 89, "cohesive_energy_eV_per_atom": 3.74, "band_gap_eV": 0.0, "states_at_fermi_level_per_eV_per_atom": 0.4, "unenhanced_sommerfeld_coefficient_mJ_per_K2_per_mol_of_atoms": 0.94, "density_g_per_cm3": 5.26, "volume_Å3_per_atom": 27.14, "magnetic_order": "none", "dimensions_of_bonding": 3, "is_polar": false, "nearest_neighbours_Å": {"Ge–Ge": 2.53, "Sr–Ge": 3.35, "Ba–Ge": 3.52}, "neighbours": {"Ba": "12 Ge (8 at 3.52 and 4 at 3.58 Å) and 2 Ba at 4.14 Å", "Sr": "12 Ge (8 at 3.35 and 4 at 3.74 Å)", "Ge": "3 Ge (2 at 2.53 and 1 at 2.68 Å), 3 Sr (2 at 3.35 and 1 at 3.74 Å) and 3 Ba (2 at 3.52 and 1 at 3.58 Å)"}, "lowest_mixture_of_other_formulas": [{"formula": "BaGe2", "space_group": "Pnma", "share_of_atoms": 0.5, "formation_energy_eV_per_atom": -0.631, "structure_is_from": "the Materials Project"}, {"formula": "SrGe2", "space_group": "P-3m1", "share_of_atoms": 0.5, "formation_energy_eV_per_atom": -0.572, "structure_is_from": "the Materials Project"}], "energy_above_that_mixture_meV_per_atom": 89}, "structure": {"cell": {"a": 4.141, "b": 8.211, "c": 9.578}, "sites": [["Ba", "2a", 0, 0, 0], ["Sr", "2c", 0.5, 0.5, 0], ["Ge", "8l", 0, 0.3369, 0.2371]], "relaxed_in": "r²SCAN", "before_relaxation": {"source": "a calculated one from the Alexandria database", "space_group": "Immm", "cell": {"a": 4.223, "b": 8.283, "c": 9.532}, "sites": [["Ba", "2a", 0, 0, 0], ["Sr", "2c", 0.5, 0.5, 0], ["Ge", "8l", 0, 0.3373, 0.2373]]}}, "notes_on_the_results": {"notes": ["No moments survive from a start with parallel spins."]}, "run_times": {"relaxation_and_ground_state": ["The learned potential PET-MAD, first guess at the structure, which DFT may not use (6 atoms): 16 s on 4 vCPUs (Intel Xeon).", "r²SCAN single point, 4 runs (6 atoms): from 9 s (288 k-points, light settings) to 18 s (576 k-points) on 4 vCPUs (AMD EPYC), summing to 53 s.", "r²SCAN relaxation, 2 runs (6 atoms): 9 s (576 k-points, 4 steps) and 11 s (288 k-points, 7 steps) on 16 vCPUs (AMD EPYC).", "r²SCAN single point with band energies (6 atoms, 320 k-points, bands at 218 k-points): 8 s on 16 vCPUs (AMD EPYC).", "Together these used 12 vCPU-minutes."]}}